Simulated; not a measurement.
{"formula": "V2Ir3Ga", "space_group": "P4/mmm", "property": "magnetic ground state among collinear orders", "method": {"name": "r²SCAN", "program": "dft", "known_error": "On metals of V to Ni other than oxides and halides in our tests, it told rightly whether a magnet has a net moment or is an antiferromagnet in 82 of 96, made strong magnets' net moments 14% too large on average, and gave moments to 13 of 22 that have no magnetic order. Its competing phases and elements may have used any of our builds. Put on one zero, their energies agreed within 0.13 meV per atom in nine of ten, but about one magnetic run in fifty ended in another state."}, "notes": ["The moments are spins alone, and a site's is that within a sphere whose radius is about 0.4 of its atom's shortest bond.", "The values with spin–orbit coupling rest on a further run, with no atom moved and the spins started along c. All the others leave it out.", "Plain r²SCAN's moments in the antiferromagnetic metals that we tested were about right where the measured ones are large, but 1 to 2 μB too high where those are about 2 μB or less. Plain r²SCAN also gives moments, small or large, to many metals that have no magnetic order."], "caution": "Some of these results are doubtful; see the notes after them.", "structure": {"cell": {"a": 2.802, "c": 10.545}, "sites": [["V", "2g", 0, 0, 0.1699], ["Ir", "1c", 0.5, 0.5, 0], ["Ir", "2h", 0.5, 0.5, 0.3334], ["Ga", "1b", 0, 0, 0.5]], "relaxed_in": "r²SCAN", "starting_structure": "a calculated one from the Alexandria database"}, "values": {"magnetic_order": "antiferromagnetic", "kind_of_order_is_decided_in_this_method": true, "net_moment_μB_per_formula_unit": 0.0, "site_moments_μB": {"V": [0.72, -0.72]}, "with_spin_orbit": {"sizes_of_spin_moments_μB": {"V": 0.73}}, "without_it_on_the_same_k_points": {"sizes_of_spin_moments_μB": {"V": 0.72}}, "list_of_orders": [{"order": "the ground state's order (spins opposed in 1/4 of the V–V pairs at 2.80 Å, none at 3.58 Å and none at 6.95 Å)", "energy_meV_per_magnetic_atom": -0.7}, {"order": "parallel spins", "energy_meV_per_magnetic_atom": 0}, {"order": "spins opposed in none of the V–V pairs at 2.80 Å, none at 3.58 Å and all at 6.95 Å", "energy_meV_per_magnetic_atom": 0.1}, {"order": "spins opposed in none of the V–V pairs at 2.80 Å, all at 3.58 Å and all at 6.95 Å", "energy_meV_per_magnetic_atom": 2.4}]}, "ground_state": {"method": "r²SCAN", "program": "dft", "energy_above_hull_meV_per_atom": 23}, "notes_on_the_results": {"notes": ["By their coarse meshes of k-points, the list's energies can be several meV off.", "Spins are opposed in 1/4 of the V–V pairs at 2.80 Å and in none at 3.58 Å. The spins form (100) layers 2.8 Å apart, two up and two down.", "This is the lowest state found from 14 collinear starts. The list's distances and energies, per V, are from rougher runs with fewer k-points, on the structure relaxed from parallel spins. With the two compared states relaxed and with the full k-points, this state lies 6.7 meV per V below parallel spins. The list leaves out further states, from +6.3 up.", "In its magnetic order, a distortion shifts atoms by up to 0.03 Å, which is averaged out in the structure that is given."]}}